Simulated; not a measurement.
{"capacitor": "A film of polar (Pca2₁) Hf₀.₅Zr₀.₅O₂ (111), 6 cation planes thick, at the polar bulk's lattice, between Ir(111) electrodes, with 1/2 H added for each outermost cation at the top face", "model": "It's a periodic stack at 0 K, which starts as one domain with abrupt, coherent interfaces, though the search may move their outermost anions. One slab of the electrode joins the film's top to the next image's bottom, which shorts the capacitor. The cell's area is 45.3 Å², each plane has 4 of the film's cations, and the electrodes are strained onto it. The alloy is one ordered arrangement, with the same composition in every layer, so its gap can differ from a random alloy's. Unless a change is named, the film starts stoichiometric, with each face ending in a whole plane of O, one for each outermost cation. Its polar axis is at about 55° to its normal. Polarisation is counted from the cubic fluorite's, with every O kept between its two planes of cations.", "method": "Plane-wave PAW DFT in VASP 6.6.1 at 520 eV, with 4 irreducible k-points, Gaussian smearing of 0.15 eV and no spin. For each face the learned potential PET-MAD proposed structures, from a basin-hopping search of the registry and the outermost atoms' places, at one orientation of the electrode. Where it found several low ones, they were ranked by three DFT steps each, in a film of 4 cation planes whose middle was held as in the bulk. The whole stack's atoms and its third cell vector were then relaxed in r²SCAN+rVV10, with PET-MAD proposing the steps. Every other method is a single point on that structure. A barrier is the distance from the Fermi level to the film's band edge, extrapolated to its outermost cations along the straight line of the electrostatic potential at its middle's atoms, whose slope is the field. In a polar (001) fluorite that line is fitted with a tail from each face, which falls to 31% a plane, so its field is the one that the middle would have without the faces' distortions. r²SCAN+rVV10's edges are those of a crystal that repeats the film's middle, on a Γ-centred mesh and without spin–orbit coupling. Each other method's edges are those, moved by its difference from r²SCAN+rVV10 in the bulk. r²SCAN+rVV10, PBEsol, LDA and RPBE, whose gaps are too small, are each self-consistent in the whole stack, as is TASK, whose gap is wider. The values with HSE06's edges keep r²SCAN+rVV10's potential and Fermi level in the stack. The polarisation is the Berry phase of the crystal that repeats the middle, and the displacement field adds the electrons' response to the film's field, by PBEsol's optical permittivity. A layer's offset is null where it lacks a fifth or more of the bulk's anions. A contact is a pair within 1.2 times the sum of its covalent radii, and isn't a bond where anions lie between two metals.", "known_errors": "These ideal interfaces miss our marks against measured ones, which are rough, oxidised and full of defects. Our 52 barriers with HSE06's edges are a mean of 0.6 eV (28%) off, counting three that we couldn't calculate as wholly wrong, and their changes between electrodes 0.47 eV (94%), with 71% of signs right. In GaN the Fermi level always came out too near the valence band, by up to 1.2 eV. In our own tests, HSE06 in the whole stack differed from its edges alone by a mean of 0.15 eV, and by up to 0.7 (25%). An electrode twice as thick moved two stacks' barriers by up to 0.07 eV (3%), and Quantum ESPRESSO matched VASP's PBEsol barriers to a mean of 0.01 eV (under 1%). The barriers' changes on switching also miss our mark. Eight are a mean of 0.7 eV (130%) from measured ones, which is worse than guessing no change. SrRuO₃'s screening length on BaTiO₃ is 2.1 and 3.4 times two measured ones. An electrode twice as thick moved two stacks' changes by 0.05 eV (14 and 10%). The four built-in voltages that we checked against measurements were a mean of 1.3 V (about 190%) off, and two had the wrong sign. These energies have no measured values to be checked against. Faces of nearly the same energy can have very different barriers, and the search can miss a lower one. Between HfO₂, Hf₀.₅Zr₀.₅O₂ and ZrO₂ on one electrode, beyond the usual shift between those films, 30% of the barriers differed by over 0.25 eV (14% of their mean), and the worst by 2.5 eV, which can reverse the change on switching. So such a difference may come from the face that was found, and not from the film or electrode.", "numerical_checks": {"polarised_upwards": "The relaxation took 5 DFT points, and left a largest force of 0.016 eV/Å. A single point with spin ended with no moment over 0.05 µB. A finer k-mesh moves PBEsol's barriers by up to 0.010 eV (0.2% of its gap), and the voltage across the film from -0.086 to -0.096 V (by 11%).", "polarised_downwards": "The relaxation took 5 DFT points, and left a largest force of 0.013 eV/Å. A single point with spin ended with no moment over 0.05 µB. A finer k-mesh moves PBEsol's barriers by up to 0.003 eV (0.1% of its gap), and the voltage across the film from -0.094 to -0.088 V (by 6%)."}, "the_film's_bulk": {"lattice": "stress-free", "atoms_in_its_cell": 12, "that_cell's_r²SCAN+rVV10_edges_A": [5.245, 5.035, 5.057], "angles_deg": [90.0, 90.0, 90.0], "gaps_eV": {"r²SCAN+rVV10": 4.59, "PBEsol": 4.03, "LDA": 3.97, "RPBE": 4.14, "TASK": 5.33, "HSE06": 5.75}, "the_polar_phase's_r²SCAN+rVV10_polarisation_across_the_film_uC_per_cm2": 31.9, "its_PBEsol_optical_permittivity": 5.31}, "the_electrodes": {"crystal": "fcc Ir", "face": "Ir(111)", "r²SCAN+rVV10_bulk_a_b_c_A": [3.847, 3.847, 3.847], "principal_strains_to_fit_the_film_percent": [1.8, -0.8], "atomic_planes": 5, "atoms_in_its_first_plane": {"Ir": 7}}, "on_switching": {"about": "Each polarity has its own lowest interfaces, so these include any change in their bonding or registry, which a real electrode may not follow. The effective screening length is ε₀ times the barrier's change over the displacement field's, and is negative where that bonding outweighs the imperfect screening.", "the_bottom_electrode": {"electron_barrier_with_the_polarisation_pointing_away_less_towards_it_eV": {"r²SCAN+rVV10": -0.19, "PBEsol": -0.17, "LDA": -0.16, "RPBE": -0.17, "TASK": -0.19, "the_methods_agree_in_sign": "yes", "PBEsol_on_a_finer_k-mesh": -0.15}, "r²SCAN+rVV10_effective_screening_length_A": -0.025}, "the_top_electrode": {"electron_barrier_with_the_polarisation_pointing_away_less_towards_it_eV": {"r²SCAN+rVV10": 0.19, "PBEsol": 0.16, "LDA": 0.15, "RPBE": 0.16, "TASK": 0.23, "the_methods_agree_in_sign": "yes", "PBEsol_on_a_finer_k-mesh": 0.16}, "r²SCAN+rVV10_effective_screening_length_A": 0.026}, "built-in_voltage_as_the_top's_electron_barrier_less_the_bottom's_interpolated_to_no_displacement_field_V": {"r²SCAN+rVV10": -0.08, "PBEsol": -0.09, "LDA": -0.09, "RPBE": -0.08, "TASK": -0.07, "the_methods_agree_in_sign": "yes"}, "mean_of_the_two_electron_barriers_upwards_less_downwards_eV": {"r²SCAN+rVV10": -0.19, "PBEsol": -0.16, "LDA": -0.16, "RPBE": -0.17, "TASK": -0.21, "the_methods_agree_in_sign": "yes"}, "energy_polarised_upwards_less_downwards_J_per_m2": {"r²SCAN+rVV10": 0.0, "PBEsol": 0.01, "LDA": 0.0, "RPBE": 0.05, "the_methods_agree_in_sign": "too close to tell", "PBEsol_on_a_finer_k-mesh": 0.02}, "r²SCAN+rVV10_voltage_on_the_top_electrode_that_would_make_both_equally_stable_to_first_order_V": -0.01}, "what_the_change_does": {"about": "These are against the same capacitor with no change. The changed face was searched afresh, so they include any change in its reconstruction or registry, which can outweigh a small change's own effect. The H comes from H₂ at 0 K, with no zero-point energy or correction of the molecule's binding.", "without_the_change": "It stays polar, with 106% of the bulk's polarisation across its middle.", "polarised_upwards": {"outcome": "It stays polar, with 101% of the bulk's polarisation across its middle.", "shift_of_the_top's_electron_barrier_eV": {"r²SCAN+rVV10": -0.26, "PBEsol": -0.25, "LDA": -0.25, "RPBE": -0.24, "TASK": -0.27, "the_methods_agree_in_sign": "yes"}, "energy_of_the_change_eV_for_each_atom_added": {"r²SCAN+rVV10": -0.42, "PBEsol": -0.41, "LDA": -0.54, "RPBE": -0.15, "the_methods_agree_in_sign": "yes", "PBEsol_on_a_finer_k-mesh": -0.39}}, "polarised_downwards": {"outcome": "It stays polar, with 103% of the bulk's polarisation across its middle.", "shift_of_the_top's_electron_barrier_eV": {"r²SCAN+rVV10": 0.07, "PBEsol": 0.03, "LDA": 0.03, "RPBE": 0.06, "TASK": 0.1, "the_methods_agree_in_sign": "too close to tell"}, "energy_of_the_change_eV_for_each_atom_added": {"r²SCAN+rVV10": -0.42, "PBEsol": -0.43, "LDA": -0.54, "RPBE": -0.23, "the_methods_agree_in_sign": "yes", "PBEsol_on_a_finer_k-mesh": -0.41}}}, "polarised_upwards": {"outcome": "It stays polar, with 101% of the bulk's polarisation across its middle.", "between_the_outermost_cation_planes_A": 14.72, "barriers_at_the_bottom_and_top_eV": {"HSE06's edges on r²SCAN+rVV10's line-up": {"for_electrons": [2.53, 2.44], "for_holes": [3.23, 3.32]}, "r²SCAN+rVV10": {"for_electrons": [2.1, 2.02], "for_holes": [2.49, 2.58]}, "PBEsol": {"for_electrons": [1.8, 1.71], "for_holes": [2.23, 2.32]}, "LDA": {"for_electrons": [1.75, 1.66], "for_holes": [2.23, 2.32]}, "RPBE": {"for_electrons": [1.87, 1.8], "for_holes": [2.27, 2.34]}, "TASK": {"for_electrons": [2.53, 2.44], "for_holes": [2.8, 2.9]}, "PBEsol_on_a_finer_k-mesh": {"for_electrons": [1.81, 1.72], "for_holes": [2.22, 2.32]}}, "upward_field_in_the_film_MV_per_cm": {"r²SCAN+rVV10": -0.6, "PBEsol": -0.6, "LDA": -0.6, "RPBE": -0.5, "TASK": -0.6}, "r²SCAN+rVV10_in_the_middle": {"upward_polarisation_of_its_structure_at_no_field_uC_per_cm2": 32.4, "upward_displacement_field_uC_per_cm2": 32.1, "strain_across_the_film_percent": 0.0}, "r²SCAN+rVV10_cation_planes_from_the_bottom": {"height_A": [0.0, 2.95, 5.9, 8.85, 11.8, 14.72], "cations'_offset_above_their_layer's_anions_A": [0.12, 0.18, 0.17, 0.17, 0.17, 0.22], "that_offset_in_the_bulk_A": [0.17, 0.17, 0.17, 0.17, 0.17, 0.17], "states_at_the_Fermi_level_per_eV_and_cation": [0.05, 0.0028, 0.00018, 0.00014, 0.0033, 0.054], "nearest_phase_of_each_layer": ["polar upwards", "polar upwards", "polar upwards", "polar upwards", "polar upwards", "polar upwards, but distorted"], "cations'_mean_Bader_charge_e": [2.6, 2.67, 2.67, 2.68, 2.67, 2.57]}, "r²SCAN+rVV10_interfaces": {"bottom": {"outermost_cations_to_the_electrode's_first_plane_A": 2.94, "that_plane's_buckling_A": 0.15, "outermost_non-metals'_heights_beyond_those_cations_A": {"O": [0.42, 0.76, 0.86, 1.0]}, "contacts_from_the_film_to_the_electrode": [{"pair": "O–Ir", "per_nm2": 8.8, "shortest_and_mean_A": [1.98, 2.14]}, {"pair": "Hf–Ir", "per_nm2": 15.5, "shortest_and_mean_A": [2.97, 3.44]}, {"pair": "Zr–Ir", "per_nm2": 13.3, "shortest_and_mean_A": [3.05, 3.38]}], "Bader_charge_of_the_electrode's_nearer_half_e_per_nm2": 0.65, "outermost_non-metals'_mean_Bader_charges_e": {"O": -1.22}, "search": "PET-MAD relaxed 192 structures, and DFT tried 2. In J/m² over the chosen one they had 0.00, 0.03 in r²SCAN+rVV10, roughly, and 0.00, 0.07 on PET-MAD."}, "top": {"outermost_cations_to_the_electrode's_first_plane_A": 2.89, "that_plane's_buckling_A": 0.17, "outermost_non-metals'_heights_beyond_those_cations_A": {"H": [1.28, 1.35], "O": [-0.37, 0.68, 0.8, 0.85]}, "contacts_from_the_film_to_the_electrode": [{"pair": "H–Ir", "per_nm2": 4.4, "shortest_and_mean_A": [1.6, 1.61]}, {"pair": "O–Ir", "per_nm2": 6.6, "shortest_and_mean_A": [2.07, 2.13]}, {"pair": "Zr–Ir", "per_nm2": 15.5, "shortest_and_mean_A": [2.92, 3.39]}, {"pair": "Hf–Ir", "per_nm2": 13.3, "shortest_and_mean_A": [2.96, 3.39]}], "Bader_charge_of_the_electrode's_nearer_half_e_per_nm2": -0.14, "outermost_non-metals'_mean_Bader_charges_e": {"H": -0.3, "O": -1.24}, "search": "PET-MAD relaxed 192 structures, and DFT tried 4. In J/m² over the chosen one they had 0.01, 0.00, 0.02, 0.03 in r²SCAN+rVV10, roughly, and -0.00, 0.00, 0.04, 0.06 on PET-MAD."}}, "r²SCAN+rVV10_structure": {"formula": "O48Hf12Zr12H2Ir35", "cell_A": [[-3.486, 6.227, 0.0], [-7.27, 0.0, 0.0], [-0.387, -0.614, 29.361]], "only_these_atoms_are_printed": "those from 0.7 Å inside the outermost cations' planes to 3.7 Å outside", "atoms_x_y_z_A": "Ir -6.46 0.16 -3.01; Ir -5.85 2.79 -2.98; Ir -7.93 4.58 -2.98; Ir -3.88 1.02 -2.96; Ir -1.22 1.88 -2.91; Ir -3.29 3.70 -2.87; Ir -5.34 5.45 -2.85; O -7.90 4.48 -1.00; O -1.09 1.65 -0.86; O -3.33 4.14 -0.76; O -5.51 5.34 -0.51; O -5.66 1.17 -0.42; Hf -3.55 6.19 -0.18; Zr -5.20 3.16 -0.03; Zr -7.41 6.23 -0.02; Hf -8.97 3.23 0.23; O -3.45 2.01 0.56; O -5.02 5.49 14.18; O -8.64 3.59 14.36; Hf -6.72 4.24 14.49; Zr -1.08 1.27 14.79; Zr -3.23 4.29 14.81; Hf -4.87 1.39 14.81; O -6.47 0.17 15.41; O -2.95 1.74 15.52; O -5.10 3.39 15.57; H -7.42 5.45 16.00; H -7.55 2.72 16.07; Ir -5.85 0.62 17.50; Ir -7.26 5.12 17.58; Ir -3.14 1.58 17.60; Ir -7.84 2.44 17.62; Ir -5.19 3.35 17.64; Ir -2.62 4.23 17.66; Ir -4.63 6.00 17.67"}}, "polarised_downwards": {"outcome": "It stays polar, with 103% of the bulk's polarisation across its middle.", "between_the_outermost_cation_planes_A": 14.72, "barriers_at_the_bottom_and_top_eV": {"HSE06's edges on r²SCAN+rVV10's line-up": {"for_electrons": [2.71, 2.63], "for_holes": [3.02, 3.1]}, "r²SCAN+rVV10": {"for_electrons": [2.29, 2.21], "for_holes": [2.28, 2.36]}, "PBEsol": {"for_electrons": [1.97, 1.87], "for_holes": [2.04, 2.13]}, "LDA": {"for_electrons": [1.91, 1.81], "for_holes": [2.05, 2.14]}, "RPBE": {"for_electrons": [2.05, 1.96], "for_holes": [2.07, 2.16]}, "TASK": {"for_electrons": [2.72, 2.67], "for_holes": [2.59, 2.64]}, "PBEsol_on_a_finer_k-mesh": {"for_electrons": [1.97, 1.88], "for_holes": [2.04, 2.13]}}, "upward_field_in_the_film_MV_per_cm": {"r²SCAN+rVV10": -0.5, "PBEsol": -0.6, "LDA": -0.7, "RPBE": -0.6, "TASK": -0.4}, "r²SCAN+rVV10_in_the_middle": {"upward_polarisation_of_its_structure_at_no_field_uC_per_cm2": -32.8, "upward_displacement_field_uC_per_cm2": -33.0, "strain_across_the_film_percent": 0.0}, "r²SCAN+rVV10_cation_planes_from_the_bottom": {"height_A": [0.0, 2.93, 5.88, 8.83, 11.78, 14.72], "cations'_offset_above_their_layer's_anions_A": [-0.23, -0.17, -0.17, -0.17, -0.18, -0.15], "that_offset_in_the_bulk_A": [-0.17, -0.17, -0.17, -0.17, -0.17, -0.17], "states_at_the_Fermi_level_per_eV_and_cation": [0.059, 0.0032, 0.00014, 9.4e-05, 0.0015, 0.026], "nearest_phase_of_each_layer": ["polar downwards, but distorted", "polar downwards", "polar downwards", "polar downwards", "polar downwards", "polar downwards"], "cations'_mean_Bader_charge_e": [2.55, 2.67, 2.67, 2.67, 2.67, 2.62]}, "r²SCAN+rVV10_interfaces": {"bottom": {"outermost_cations_to_the_electrode's_first_plane_A": 2.77, "that_plane's_buckling_A": 0.15, "outermost_non-metals'_heights_beyond_those_cations_A": {"O": [-0.32, 0.63, 0.73, 0.79]}, "contacts_from_the_film_to_the_electrode": [{"pair": "O–Ir", "per_nm2": 6.6, "shortest_and_mean_A": [2.03, 2.09]}, {"pair": "Zr–Ir", "per_nm2": 15.5, "shortest_and_mean_A": [2.87, 3.32]}, {"pair": "Hf–Ir", "per_nm2": 13.3, "shortest_and_mean_A": [2.96, 3.28]}], "Bader_charge_of_the_electrode's_nearer_half_e_per_nm2": -1.35, "outermost_non-metals'_mean_Bader_charges_e": {"O": -1.24}, "search": "PET-MAD relaxed 192 structures, and DFT tried 3. In J/m² over the chosen one they had 0.00, 0.08, 0.00 in r²SCAN+rVV10, roughly, and 0.00, 0.04, 0.06 on PET-MAD."}, "top": {"outermost_cations_to_the_electrode's_first_plane_A": 3.11, "that_plane's_buckling_A": 0.12, "outermost_non-metals'_heights_beyond_those_cations_A": {"H": [1.58, 1.66], "O": [0.36, 0.86, 0.97, 1.12]}, "contacts_from_the_film_to_the_electrode": [{"pair": "H–Ir", "per_nm2": 4.4, "shortest_and_mean_A": [1.58, 1.59]}, {"pair": "O–Ir", "per_nm2": 6.6, "shortest_and_mean_A": [2.0, 2.1]}, {"pair": "Hf–Ir", "per_nm2": 15.5, "shortest_and_mean_A": [3.1, 3.53]}, {"pair": "Zr–Ir", "per_nm2": 8.8, "shortest_and_mean_A": [3.26, 3.45]}], "Bader_charge_of_the_electrode's_nearer_half_e_per_nm2": 1.41, "outermost_non-metals'_mean_Bader_charges_e": {"H": -0.19, "O": -1.22}, "search": "PET-MAD relaxed 192 structures, and DFT tried 4. In J/m² over the chosen one they had 0.00, 0.10, 0.12, 0.10 in r²SCAN+rVV10, roughly, and 0.00, 0.07, 0.09, 0.09 on PET-MAD."}}, "r²SCAN+rVV10_structure": {"formula": "O48Hf12Zr12H2Ir35", "cell_A": [[-3.486, 6.227, 0.0], [-7.27, 0.0, 0.0], [1.555, -2.588, 29.414]], "only_these_atoms_are_printed": "those from 0.7 Å inside the outermost cations' planes to 3.7 Å outside", "atoms_x_y_z_A": "Ir -8.15 2.08 -2.83; Ir -6.09 0.31 -2.83; Ir -5.50 2.96 -2.81; Ir -7.58 4.76 -2.77; Ir -2.89 3.86 -2.77; Ir -3.46 1.23 -2.72; Ir -4.89 5.70 -2.68; O -5.71 2.85 -0.79; O -7.80 4.53 -0.73; O -4.29 6.08 -0.63; Zr -9.71 4.94 -0.08; Zr -7.55 1.95 -0.03; Hf -5.89 4.85 -0.03; Hf -4.03 1.95 0.14; O -2.14 2.69 0.32; O -5.75 0.73 0.56; O -7.38 4.22 14.15; Hf -1.82 2.97 14.55; Zr -5.63 3.06 14.69; Zr -3.37 0.02 14.69; Hf -7.21 0.02 14.94; O -5.26 0.90 15.07; O -5.12 5.05 15.08; O -7.43 2.08 15.58; O -9.70 4.55 15.69; O -2.79 1.62 15.84; H -7.26 4.85 16.29; H -4.38 3.23 16.37; Ir -7.52 2.40 17.76; Ir -9.59 4.26 17.77; Ir -6.96 5.11 17.83; Ir -2.86 1.54 17.84; Ir -5.51 0.67 17.85; Ir -4.92 3.32 17.86; Ir -4.34 5.98 17.88"}}, "run_times": ["r²SCAN+rVV10 relaxation of the film's bulk crystal in VASP (12 atoms): 830 s on 32 vCPUs (AMD EPYC).", "r²SCAN+rVV10, PBEsol, LDA, RPBE, TASK band edges of the film's bulk crystal in VASP (12 atoms): 117 s on 32 vCPUs (AMD EPYC).", "HSE06 band edges of the film's bulk crystal in VASP (12 atoms): 3,415 s on 32 vCPUs (AMD EPYC).", "r²SCAN+rVV10 Berry phases and PBEsol optical permittivity of the film's bulk crystal in VASP (12 atoms): 938 s on 32 vCPUs (AMD EPYC).", "r²SCAN+rVV10 relaxation of an electrode's bulk crystal in VASP (4 atoms): 359 s on 16 vCPUs (AMD EPYC).", "r²SCAN+rVV10 relaxation and single points of a molecule in VASP (2 atoms): 117 s on 16 vCPUs (AMD EPYC).", "search for an interface's structure with the learned potential PET-MAD, 4 runs (71 to 73 atoms): 267 to 538 s each on 32 vCPUs (AMD EPYC, Intel Xeon).", "first relaxation of a capacitor with the learned potential PET-MAD, 15 runs (83 to 109 atoms): 11 to 21 s each on 8 vCPUs (AMD EPYC, Intel Xeon).", "r²SCAN+rVV10 relaxation of a capacitor in VASP, with steps from PET-MAD, 15 runs (83 to 109 atoms): 1,010 to 2,638 s each on 32 vCPUs (AMD EPYC, Intel Xeon).", "r²SCAN+rVV10 single point of a capacitor in VASP, with Bader charges by critic2, 3 runs (107 to 109 atoms): 907 to 1,290 s each on 32 vCPUs (AMD EPYC).", "PBEsol, LDA, RPBE single points of a capacitor in VASP, 3 runs (107 to 109 atoms): 667 to 1,814 s each on 32 vCPUs (AMD EPYC, Intel Xeon).", "PBEsol single point of a capacitor in VASP, 3 runs (107 to 109 atoms): 673 to 955 s each on 32 vCPUs (AMD EPYC, Intel Xeon).", "r²SCAN+rVV10 single point of a capacitor with spin in VASP, 3 runs (107 to 109 atoms): 1,402 to 1,900 s each on 32 vCPUs (AMD EPYC, Intel Xeon).", "TASK single point of a capacitor in VASP, 3 runs (107 to 109 atoms): 817 to 1,284 s each on 32 vCPUs (AMD EPYC, Intel Xeon).", "r²SCAN+rVV10 band edges and Berry phase of a crystal that repeats the film's middle in VASP, 3 runs (12 atoms): 64 to 120 s each on 32 vCPUs (AMD EPYC, Intel Xeon)."]}